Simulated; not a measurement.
{"formula": "Cu2SO4", "space_group": "Fddd", "property": "lattice thermal conductivity", "of": {"temperature_K": 600}, "method": {"name": "the phonons' Boltzmann equation with three-phonon, four-phonon and isotope scattering, and wave-like tunnelling between branches, on forces from r²SCAN+rVV10", "program": "The DFT code, phono3py 4.13 and FourPhonon 1.3, with our own scripts for the force constants", "known_error": "In our tests near 300 K, some in PBEsol, crystals that were too anharmonic for this method or had imaginary modes came out at 0.3 to 4 times the measured value."}, "notes": ["The crystal is taken as perfectly ordered, and any mixing of its elements on one kind of site, as in a solid solution, would usually lower the conductivity, and greatly if their masses differ widely.", "Wavevectors q are in the reciprocal axes of the conventional cell.", "The remaining notes are on the crystal's structure and ground state.", "r²SCAN binds monovalent Cu in oxides too weakly against divalent Cu and the metal, by about 0.1 eV for each Cu atom in our test against measurement. So it makes Cu₂O unstable against CuO and Cu, though the real one is stable.", "r²SCAN+rVV10 puts Cu's and Ag's filled d levels too high, so such a compound's gap is typically 0.8 to 1.5 eV too narrow, and can close."], "caution": "Some of these results are doubtful; see the notes after them.", "values": {"conductivity_W_per_m_K": null}, "structure": {"origin_choice": 2, "cell": {"a": 4.298, "b": 10.918, "c": 14.479}, "sites": [["Cu", "16g", 0.125, 0.125, 0.4303], ["S", "8a", 0.125, 0.125, 0.125], ["O", "32h", 0.0709, 0.2971, 0.4355]], "relaxed_in": "r²SCAN+rVV10", "starting_structure": "a calculated one from the Materials Project"}, "ground_state": {"method": "r²SCAN+rVV10", "program": "dft", "energy_above_hull_meV_per_atom": 86, "magnetic_order": "none"}, "notes_on_the_results": {"notes": ["The conductivity isn't settled, since the calculation gives its phonons a mean width of 27.5% of their frequencies, counting none as over 100%, which is too wide for the method, whose limit is 8%. That width may be the method's error, since the crystal has stiff bonds, with phonons up to 1181 cm⁻¹, and where such bonds swing, as in a molecular ion, this method can overstate four-phonon scattering. Without four-phonon scattering, whose calculated rates are unsure once they are so high, the mean width would be 5.1%. The fitted force constants give no imaginary phonon.", "The solution itself came to 1.18 W/(m K), as a mean over directions. That and the figures below may be far off, and count as no values. In our tests, crystals that were too anharmonic mostly came out at 0.4 to 0.9 times their measured conductivities, but CuI at 4 times. The force constants were fitted to the forces in 100 randomly displaced supercells, with Born charges found by perturbation theory with r²SCAN.", "By direction, the solution came to 0.81 W/(m K) along a, 2.09 along b and 0.65 along c.", "The heat capacity is 3.01 MJ/(m³ K). In displacements as large as classical thermal motion's, the cubic forces are 22% of the harmonic ones. The strongest bonds set that figure, which says little of a loosely held atom. Over all the modes, most of which carry little heat, the phonons' widths are on average 27.5% of their frequencies, and would be 5.1% without four-phonon scattering. Four-phonon collisions make 47% of the scattering of those that carry the heat.", "Half of the heat is carried by phonons below 165 cm⁻¹, and nine tenths below 384, in a spectrum that reaches 1181 and whose widest gap runs from 657 to 975. Half is carried by free paths of over 0.76 nm, in modes that hold 3.3% of the heat capacity. Half is carried by phonons that are faster than 2.8 km/s, and half by those that live longer than 0.23 ps. These medians follow whichever modes still carry the heat, so more scattering can raise them. Those figures are of the mean over directions. In the worst one, half of the heat is carried by modes that hold 0.17% of the heat capacity, and the carriers' velocities have a median component that way of 1.5 km/s, and their lifetimes a median of 1.7 ps. In the best, those are 2.6%, 3.3 km/s and 0.21 ps.", "By frequency, in steps of 50 cm⁻¹ from zero, the shares of the heat are 25, 14, 6, 14, 8, 10, 8, 6 and 3%, with 5% above 450. By branch, counted from the lowest at each wavevector, the first 6 carry 11, 11, 9, 4, 3 and 1%, and the other 36 together 61%.", "These are the 8 modes with the largest shares of the heat on this mesh of 660 wavevectors, each with its number of equivalent wavevectors, its frequency, speed and lifetime, and their joint share: branch 3 at q = (0, 1/5, 0), ×2, 57 cm⁻¹, 9.0 km/s, 1.1 ps, 2.1%; branch 3 at q = (1/11, 1/5, 0), ×4, 58 cm⁻¹, 7.4 km/s, 0.80 ps, 2.0%; branch 3 at q = (1/11, 0, 0), ×2, 24 cm⁻¹, 3.3 km/s, 5.6 ps, 1.7%; branch 4 at q = (1/11, 1/5, 1/3), ×8, 62 cm⁻¹, 5.6 km/s, 0.58 ps, 1.6%; branch 4 at q = (0, 1/5, 1/3), ×4, 61 cm⁻¹, 7.0 km/s, 0.59 ps, 1.4%; branch 3 at q = (0, 0, 1/3), ×2, 29 cm⁻¹, 3.6 km/s, 3.5 ps, 1.4%; branch 2 at q = (0, 1/5, 0), ×2, 13 cm⁻¹, 2.1 km/s, 13 ps, 1.4%; branch 1 at q = (0, 1/5, 0), ×2, 11 cm⁻¹, 1.9 km/s, 16 ps, 1.3%. The modes nearest Γ also stand for the longer waves that the mesh misses, so their shares, and those of the lowest frequencies, depend on the mesh. The four-phonon rates are sampled at random, so the lifetime and share of a mode that is scattered mostly that way can be far off.", "It would be 65% higher without four-phonon scattering, the same with one isotope of each element, and 1% lower by relaxation times, which treat every collision as resisting the flow. Tunnelling between modes gives 58% of it, or 0.69 W/(m K), which is left out of the shares of the heat above. Our own correction for the longest sound waves, which phono3py's mesh samples poorly, gives 3% of the conductivity. In grains of 100 nm, whose walls scatter every phonon, it is 1.16 W/(m K), or 98% as much. Of the heat in those grains, tunnelling aside, half is carried below 172 cm⁻¹ and nine tenths below 386, and the lowest three branches carry 29%. With the bulk crystal's tunnelling, the conductivity within such a grain is 0.79 W/(m K) along a, 2.06 along b and 0.64 along c. Tunnelling isn't calculated again for the mean values without four-phonon scattering, with one isotope of each element and in grains, but is held at 0.69 W/(m K).", "By the fitted force constants, the lowest optical mode at Γ is 58 cm⁻¹, moving the atoms mostly along a, with 93% of its kinetic energy on Cu; and the lowest mode of the waves that double the cell, at the zone-boundary point q = (0, 0, 1), is 35 cm⁻¹, with 55% of its kinetic energy on Cu, 30% on O and 15% on S. Under 40 cm⁻¹ the fit can be off by tens of cm⁻¹, and can hide a weak instability.", "At 600 K its phonons are strongly damped. Heat then also shifts their frequencies, which is left out, and can change the value by a third or more. The widths and the four-phonon share may be too high, and the conductivity too low, since the crystal has stiff bonds, with phonons up to 1181 cm⁻¹, and where such bonds swing, as in a molecular ion, this method can overstate four-phonon scattering.", "A separate calculation of its harmonic spectrum, by frozen waves, found no imaginary mode at its own wavevectors."]}, "run_times": {"this_property": ["Drawing of randomly displaced supercells: 2 s on 4 vCPUs (Intel Xeon).", "r²SCAN+rVV10 single point, 96 runs: from 9 s (56 atoms, 2×2×2 k-mesh) to 52 s (70 atoms, 2×2×2 k-mesh) on 16 vCPUs, summing to 28 min.", "r²SCAN+rVV10 single point, 8 runs (42 atoms, 2×2×2 k-mesh): 18 to 21 s each on 4 vCPUs (AMD EPYC), summing to 2.7 min.", "r²SCAN DFPT permittivity and Born charges with their ground state (14 atoms, 160 k-points, further k-points of its own for the field's response): 26 s on 16 vCPUs (AMD EPYC).", "phono3py and FourPhonon, phonon Boltzmann transport with three-phonon scattering and randomly sampled four-phonon processes, after a fit of force constants to given forces (14 atoms, 660 three-phonon q-points): 7.2 min on 16 vCPUs (Intel Xeon).", "Together these used 9.6 vCPU-hours."]}}